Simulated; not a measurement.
{"formula": "Bi3O2Se3", "space_group": "I4/mmm", "property": "Bader charges", "method": {"name": "r²SCAN+rVV10, with Bader's analysis of the density", "program": "our DFT code", "known_error": "In our tests on over 100 crystals, our DFT code's and VASP's mean charges of an element differed by 0.01 e in the median, and by about 0.3 e at most, in perchlorates, where our DFT code's match a calculation with all the electrons."}, "notes": ["Sites are numbered by element in the order of the structure's list, and are given only where an element's atoms differ by 0.05 e or more.", "A Bader charge is not an oxidation state: in a salt it's usually smaller, and in an alloy it also counts how the atoms share the space.", "Our own script averages the atoms' charges, and gives any maximum of the density on a bond between two like atoms of a non-metal or metalloid to those atoms.", "The values leave out spin–orbit coupling.", "The remaining notes are on the crystal's structure and ground state.", "The ground state's two gaps alone don't show whether spin–orbit coupling has inverted the bands.", "Without spin–orbit coupling, the gap in r²SCAN+rVV10 of a compound of Pb, Bi or Po can be far wider than the real one, as it is in PbTe and Bi₂Te₃.", "With spin–orbit coupling a gap in r²SCAN+rVV10 is usually too narrow, unless the bands are inverted, so it needn't be nearer the real one than the gap without."], "structure": {"cell": {"a": 4.017, "c": 44.73}, "sites": [["Bi", "4e", 0, 0, 0.0579], ["Bi", "4e", 0, 0, 0.2049], ["Bi", "4e", 0, 0, 0.3869], ["O", "8g", 0, 0.5, 0.0856], ["Se", "4e", 0, 0, 0.146], ["Se", "4e", 0, 0, 0.2825], ["Se", "4e", 0, 0, 0.4738]], "relaxed_in": "r²SCAN+rVV10", "starting_structure": "a calculated one, made by putting other elements into a structure from the Materials Project or the Crystallography Open Database and relaxing it with the learned potential PET-OMat"}, "values": {"mean_charges_e": {"Bi": 1.54, "O": -1.23, "Se": -0.72}, "charges_of_unlike_sites_e": {"Bi1": 1.75, "Bi2": 1.11, "Bi3": 1.77, "Se1": -0.84, "Se2": -0.81, "Se3": -0.52}, "mean_basin_volumes_Å3": {"Bi": 21.2, "O": 12.4, "Se": 30.7}}, "ground_state": {"method": "r²SCAN+rVV10", "program": "our DFT code", "energy_above_hull_meV_per_atom": 39, "magnetic_order": "none"}, "run_times": {"this_property": ["Our DFT code, r²SCAN+rVV10 single point with Bader charges (16 atoms, 121 k-points): 28 s on 4 vCPUs (AMD EPYC)."]}}